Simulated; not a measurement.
{"title": "Sc dissolved in NbSi₂", "series": ["Guests in NbSi₂, on the Nb site", "Guests in NbSi₂, on the Si site", "Sc in silicides, on a metal's site", "Sc in silicides, on a non-metal's site"], "method": "Plane-wave PAW DFT in our DFT code, in a neutral periodic cell of the ideal crystal, of fixed size, at 0 K, with no zero-point energy or spin–orbit coupling. The learned potential PET-OMat-S 1.0 proposed starting structures, and gives none of the values. r²SCAN relaxed them with quicker settings: a 2×2×2 k-mesh, a smearing of 0.2 eV, coarser grids, larger cores for a host's late metals, and plane waves that fade out around 390 eV. r²SCAN's energies are single points at those structures, on a 5×5×5 mesh (interpolated from a coarser one) with that cutoff at 390 eV and a search for lower electronic and magnetic states, and are extrapolated from a smearing of 0.1 eV to none. PBEsol, RPBE and optB86b-vdW gave single points on the coarse mesh, with spin only where r²SCAN has moments and with those structures stretched to each one's own lattice, and take r²SCAN's correction for the mesh.", "definitions": "A solution energy is that of putting one guest atom in the crystal, and is positive where that costs energy. The guest comes from hexagonal close-packed Sc. A removed host atom goes to a reservoir at either of two limits. Each is where the host meets that pure element (body-centred cubic Nb; diamond-cubic Si) or, if that comes first, where the other element's vacancies cost nothing. Each method has its own limits, which are named as in r²SCAN. These are outer bounds, which ignore antisites, the host's other compounds and any that the guest would form. A relaxation volume is by how much the defect would swell the crystal at a fixed shape (which the bulk modulus also assumes), from the cell's pressure. The strain energy is roughly what that swelling would take off the solution energy, and hasn't been taken off. A route's highest saddle includes the making of any vacancy, and so is its activation energy in equilibrium, along its easiest direction. Routes and sites that aren't listed aren't compared, and may be lower.", "known_errors": "These solution energies haven't been checked against measurements. In compounds, activation energies were on average 51% off the measured ones, and 9 of 10 were too high. That misses our mark for the values. In tests, a final mesh 1.6 times as dense moved 9 solution energies by 0.03 eV on average (0.9% of their size, and 0.06 eV at most). Cells of twice the size moved 15 solution energies by 0.05 eV on average (1.4% of their size, and 0.19 eV at most). VASP in our DFT code's place moved 9 solution energies by 0.01 eV on average (0.3% of their size, and 0.03 eV at most).", "doubts": ["Some of these results are doubtful; see the notes after them."], "host": {"name": "NbSi₂", "structure": "CrSi₂ type", "space_group": "P6_222 (180)", "r²SCAN lattice constants, Å": [4.795, 4.795, 6.582], "r²SCAN bulk modulus, GPa": 185, "supercell": "162 sites, at least 13.16 Å from their images", "formation energy, eV per atom": {"r²SCAN": -0.54, "PBEsol": -0.66, "RPBE": -0.53, "optB86b-vdW": -0.53}, "r²SCAN mean Bader charges, e": {"Nb": 0.9, "Si": -0.45}, "r²SCAN chemical potentials, in eV from the pure elements'": {"Nb-rich": {"Nb": 0.0, "Si": -0.8}, "Si-rich": {"Nb": -1.61, "Si": 0.0}}}, "sites": {"on the Nb site": {"solution energy, eV": {"against pure Nb": {"r²SCAN": 0.57, "PBEsol": 0.44, "RPBE": 0.53, "optB86b-vdW": 0.32}, "Nb-rich": {"r²SCAN": 0.57, "PBEsol": 0.44, "RPBE": 0.53, "optB86b-vdW": 0.32}, "Si-rich": {"r²SCAN": -1.04, "PBEsol": -1.54, "RPBE": -1.05, "optB86b-vdW": -1.27}}, "agreement": "r²SCAN, PBEsol, RPBE and optB86b-vdW put its value against pure Nb from 0.32 to 0.57 eV, a spread of 44% of r²SCAN's value.", "in r²SCAN": {"guest's nearest atoms' distances, Å": {"Si": [2.63, 2.63, 2.63, 2.63, 2.74, 2.74, 2.74, 2.74, 2.87, 2.87], "Nb": [3.25, 3.25, 3.25, 3.25]}, "guest's Bader charge, e": 1.39, "guest's Bader volume, Å³": 9.6, "guest's moment, μB": 0.0, "relaxation volume, Å³": 4.0, "those distances in the perfect crystal, Å": {"Si": [2.61, 2.61, 2.61, 2.61, 2.74, 2.74, 2.74, 2.74, 2.84, 2.84], "Nb": [3.25, 3.25, 3.25, 3.25]}, "guest's distance from the site, Å": 0.0, "largest move of a host atom, Å": 0.04, "strain energy of the fixed cell, eV": 0.0, "atoms around the guest (x y z from it, Å)": "Si -1.24 -0.67 2.22; Si 1.24 0.67 2.22; Si 1.24 -0.67 -2.22; Si -1.24 0.67 -2.22; Si -2.41 1.31 0.00; Si 2.41 -1.31 0.00; Si -2.41 -1.31 0.00; Si 2.41 1.31 0.00; Si 0.00 -2.87 0.00; Si 0.00 2.87 0.00; Nb -1.19 -2.07 -2.20; Nb -1.19 2.07 2.20; Nb 1.19 2.07 -2.20; Nb 1.19 -2.07 2.20"}}, "on the Si site": {"solution energy, eV": {"against pure Si": {"r²SCAN": 1.25, "PBEsol": 1.49, "RPBE": 1.32, "optB86b-vdW": 1.16}, "Nb-rich": {"r²SCAN": 0.45, "PBEsol": 0.5, "RPBE": 0.53, "optB86b-vdW": 0.36}, "Si-rich": {"r²SCAN": 1.25, "PBEsol": 1.49, "RPBE": 1.32, "optB86b-vdW": 1.16}}, "agreement": "r²SCAN, PBEsol, RPBE and optB86b-vdW put its value against pure Si from 1.16 to 1.49 eV, a spread of 26% of r²SCAN's value.", "in r²SCAN": {"guest's nearest atoms' distances, Å": {"Si": [2.66, 2.66, 2.75, 2.81, 2.81, 3.11, 3.12, 3.25, 3.25], "Nb": [2.75, 2.75, 2.83, 2.83, 2.92]}, "guest's Bader charge, e": 1.39, "guest's Bader volume, Å³": 9.8, "guest's moment, μB": 0.0, "relaxation volume, Å³": 10.0, "those distances in the perfect crystal, Å": {"Si": [2.56, 2.56, 2.63, 2.84, 2.84, 3.16, 3.16], "Nb": [2.61, 2.61, 2.74, 2.74, 2.84]}, "guest's distance from the site, Å": 0.02, "largest move of a host atom, Å": 0.14, "strain energy of the fixed cell, eV": 0.02, "atoms around the guest (x y z from it, Å)": "Si -1.21 0.68 2.27; Si -0.01 -1.39 -2.27; Si -2.38 -1.37 0.00; Nb 1.29 -0.70 2.32; Nb 0.03 1.47 -2.32; Si 0.10 2.80 -0.03; Si 2.48 -1.31 0.03; Nb -2.44 1.44 0.03; Nb 0.03 -2.83 -0.03; Nb 2.53 1.46 0.00; Si -1.12 -1.95 2.15; Si -2.25 0.00 -2.15; Si 2.42 0.00 -2.17; Si 1.21 2.10 2.17"}}}, "compared": {"Nb-rich": {"lowest of these sites": {"r²SCAN": "Si site", "PBEsol": "Nb site", "RPBE": "Si site", "optB86b-vdW": "Nb site"}, "each route's highest saddle over the guest on its lowest site, eV": {"by Nb vacancies": {"r²SCAN": 8.7, "PBEsol": 8.75, "RPBE": 8.11, "optB86b-vdW": 8.38}}}, "Si-rich": {"lowest of these sites": {"r²SCAN": "Nb site", "PBEsol": "Nb site", "RPBE": "Nb site", "optB86b-vdW": "Nb site"}, "each route's highest saddle over the guest on its lowest site, eV": {"by Nb vacancies": {"r²SCAN": 6.98, "PBEsol": 6.78, "RPBE": 6.53, "optB86b-vdW": 6.78}}}}, "notes_on_the_results": {"doubts": ["The route by Nb vacancies has doubts, which its own record lists."]}, "run_times": ["r²SCAN relaxation of the perfect supercell, in our DFT code (162 atoms): 75 s on 16 vCPUs (AMD EPYC).", "r²SCAN single points at the full cutoff, on the fine mesh with a search for lower electronic states, and on the coarse mesh, in our DFT code, 3 runs (162 atoms): 32 to 38 s each on one H100.", "single points in PBEsol, RPBE, optB86b-vdW, in our DFT code, 3 runs (162 atoms): 13 to 20 s each on one H100.", "relaxations of a reference crystal or molecule in each functional, in our DFT code, 8 runs (1 to 9 atoms): 5 to 38 s each on 8 vCPUs (AMD EPYC).", "a search for single sites' forms with the learned potential PET-OMat-S 1.0, which only proposes structures, 2 runs (162 atoms): 73 to 85 s each on 4 vCPUs (AMD EPYC).", "r²SCAN relaxations of one site, in our DFT code, 2 runs (162 atoms): 176 to 211 s each on 8 vCPUs (AMD EPYC 9755)."]}